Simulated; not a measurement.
{"formula": "C17H19MnO2", "space_group": "P-1", "property": "spin–orbit splittings at the band edges", "method": {"name": "r²SCAN with spin–orbit coupling", "program": "dft", "known_error": "In our tests on 11 semiconductors with no atom heavier than tellurium, r²SCAN's split-off energies were typically 5% under the measured ones (in Carrier and Wei, arXiv:cond-mat/0403409), while its gaps are usually too narrow, and its spin splittings have had only one test against measurement (Sakano et al., arXiv:1205.3005)."}, "notes": ["The bands, and so the gap, were made self-consistent with spin–orbit coupling, with no atom moved.", "The crystal has an inversion, which with time reversal keeps every level twofold, so no band's spins are split.", "Coordinates of k are in the reciprocal axes of the conventional cell.", "The remaining notes are on the crystal's structure and ground state.", "In a crystal of molecules, the gap in r²SCAN+rVV10 was typically 35 to 45% narrower than by G₀W₀ in our tests."], "values": {"r²SCAN_gap_without_the_coupling_eV": 2.8, "r²SCAN_gap_with_the_coupling_eV": 2.8, "valence_top_at": "near k = (0.25, 0.17, 0.25)", "conduction_bottom_at": "zone-boundary point k = (0.5, 0, −0.5)", "valence_spin_splitting_meV": 0, "valence_spin_splitting_coefficient_α_eV_Å": 0, "conduction_spin_splitting_meV": 0, "conduction_spin_splitting_coefficient_α_eV_Å": 0}, "structure": {"cell": {"a": 6.644, "b": 9.38, "c": 12.054, "alpha": 104.13, "beta": 102.88, "gamma": 104.85}, "sites": [["Mn", "2i", 0.1014, 0.1086, 0.2874], ["H", "2i", -0.0122, 0.3098, 0.054], ["H", "2i", 0.0191, 0.614, 0.7354], ["H", "2i", 0.0395, 0.2007, 0.8814], ["H", "2i", 0.027, 0.5105, 0.1102], ["H", "2i", 0.0996, 0.176, 0.665], ["H", "2i", 0.2081, 0.6601, 0.3254], ["H", "2i", 0.2302, 0.4832, 0.6911], ["H", "2i", 0.2654, 0.0307, 0.5018], ["H", "2i", 0.2963, 0.4636, 0.0004], ["H", "2i", 0.314, 0.5731, 0.4279], ["H", "2i", 0.3207, 0.2202, 0.0449], ["H", "2i", 0.3637, 0.9864, 0.1513], ["H", "2i", 0.3581, 0.5103, 0.5815], ["H", "2i", 0.3701, 0.351, 0.8377], ["H", "2i", 0.4009, 0.7095, 0.1681], ["H", "2i", 0.3862, 0.2712, 0.6266], ["H", "2i", 0.417, 0.6408, 0.9089], ["H", "2i", 0.4478, 0.8672, 0.6094], ["H", "2i", 0.4592, 0.7555, 0.7513], ["C", "2i", 0.0062, 0.2121, 0.3946], ["C", "2i", 0.0456, 0.885, 0.3181], ["C", "2i", 0.0783, 0.8721, 0.2042], ["C", "2i", 0.1025, 0.4207, 0.1181], ["C", "2i", 0.1386, 0.413, 0.2473], ["C", "2i", 0.1355, 0.9138, 0.8239], ["C", "2i", 0.2402, 0.2889, 0.2601], ["C", "2i", 0.2385, 0.9948, 0.406], ["C", "2i", 0.289, 0.574, 0.3354], ["C", "2i", 0.2923, 0.9713, 0.2216], ["C", "2i", 0.3218, 0.4599, 0.0925], ["C", "2i", 0.3913, 0.0474, 0.3469], ["C", "2i", 0.3889, 0.5087, 0.6741], ["C", "2i", 0.4243, 0.3349, 0.1082], ["C", "2i", 0.46, 0.3298, 0.2383], ["C", "2i", 0.4725, 0.6195, 0.1805], ["C", "2i", 0.5074, 0.6151, 0.3095], ["O", "2i", 0.0614, 0.7203, 0.5365], ["O", "2i", 0.2907, 0.9274, 0.8982]], "relaxed_in": "r²SCAN+rVV10", "starting_structure": "a measured one from the Crystallography Open Database"}, "ground_state": {"method": "r²SCAN+rVV10", "program": "dft", "energy_above_hull_meV_per_atom": 194, "magnetic_order": "none"}, "notes_on_the_results": {"notes": ["Without the coupling, neither edge is a threefold level that lies clear of the other bands, so no split-off energy is given."]}, "run_times": {"this_property": ["r²SCAN single point, 2 runs (78 atoms): 8 s (18 k-points) and 27 s (72 k-points) on 16 vCPUs (AMD EPYC).", "r²SCAN single point with band energies, 2 runs (78 atoms, 18 k-points): 20 s (bands at 38 k-points) and 30 s (bands at 90 k-points) on 16 vCPUs (AMD EPYC).", "r²SCAN+SOC single point with band energies (78 atoms, 18 k-points, with a search for the band edges over many further k-points): 31 s on 16 vCPUs (AMD EPYC).", "Together these used 31 vCPU-minutes."]}}